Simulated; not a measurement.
{"formula": "NbNi5", "space_group": "F-43m", "property": "plasma frequency and Fermi velocity", "method": {"name": "r²SCAN", "program": "The DFT code and BoltzTraP2 26.3.1", "known_error": "In our tests on 28 metals, its plasma frequencies missed the measured ones by 13% in the median and were mostly too high, most of all in the magnets Fe and FeSn, at 1.7 and 2.6 times the measured."}, "notes": ["BoltzTraP2 interpolated the bands from 104 irreducible k-points. The sums over the Fermi surface are at 300 K, without spin–orbit coupling. The plasma frequency is Drude's, unscreened. All electrons are taken to have one mean free path λ, which isn't calculated. Correlations that make electrons heavier are left out.", "These are the figures of the magnetic order that is given, and can change much with that order."], "caution": "The crystal's structure or ground state is in some doubt; see the notes after the results.", "values": {"plasma_frequency_eV": 3.12, "rms_fermi_velocity_1e5_m_per_s": 2.69, "resistivity_times_mean_free_path_1e-16_ohm_m2": 14.8, "spin_polarisation_of_current_percent": -37}, "structure": {"cell": {"a": 6.532}, "sites": [["Nb", "4a", 0, 0, 0], ["Ni", "4c", 0.25, 0.25, 0.25], ["Ni", "16e", 0.6243, 0.6243, 0.6243]], "relaxed_in": "r²SCAN", "starting_structure": "a calculated one from the Alexandria database"}, "ground_state": {"method": "r²SCAN", "program": "dft", "energy_above_hull_meV_per_atom": 11, "magnetic_order": "ferromagnetic", "kind_of_order_is_decided_in_this_method": false}, "notes_on_the_results": {"notes": ["The mean plasma frequency is 1.75 eV for the majority spin and 2.58 eV for the minority spin, which add in squares. In these sums the two spins have 0.27 and 0.33 states per eV and atom, with root-mean-square velocities of 2.24 and 3.00 × 10⁵ m/s. With one relaxation time, the current's spin polarisation is 37%, in favour of the minority spin.", "The remaining notes are on the crystal's structure and ground state.", "The magnetic order is undecided, since the lowest states are too close to rank with confidence. DFT often gives a metal weak moments that the real one lacks, so this one's may not be real."]}, "run_times": {"this_property": ["r²SCAN single point with band energies, 2 runs (6 atoms, 11×11×11 k-mesh, spin-polarised): 14 s (bands at 45 k-points) and 18 s (bands at 104 k-points) on 4 vCPUs (AMD EPYC).", "r²SCAN single point with band energies (6 atoms, 11×11×11 k-mesh, bands at 320 k-points, spin-polarised): 18 s on 16 vCPUs (AMD EPYC).", "BoltzTraP2, band interpolation and Boltzmann transport, 2 runs (6 atoms): 10 s (12 bands, 45 irreducible k-points) and 11 s (13 bands, 104 irreducible k-points) on 4 vCPUs (AMD EPYC).", "Together these used 8.3 vCPU-minutes."]}}